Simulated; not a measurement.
{"property": "XPS core-level shifts at a defect", "host": "diamond", "formula": "C", "space_group": "Fd-3m", "defect": "Mg on a site of C next to an interstitial C", "symbol": "Mg_C–C_i(-2)", "charge": -2, "series": ["Core-level shifts of Mg in diamond", "Core-level shifts of the host's atoms around a guest on a site of C next to an interstitial C in diamond"], "method": "Every value is calculated by DFT, and not measured, in the plane-wave PAW program VASP 6.6.1. The cell has 216 sites, on a lattice from r²SCAN in our DFT code, with one mean-value k-point, a cutoff of 410 eV and the PAW files C and Mg_GW. The start is the lowest state of this charge in an earlier search of many sites, shapes and spins, in r²SCAN and HSE06. Its relaxation is in the meta-GGA r²SCAN, as a closed shell. That state's bonds, charges and core levels are used to choose at most three atoms, within 5.5 Å of the defect. On that structure, r²SCAN, the screened hybrid HSE06 and the GGA PBEsol give each one's binding energy as the difference of two total energies (ΔSCF), without and with a whole core hole. Its electron leaves the cell, the valence electrons relax, and the atoms and the other core electrons are held. The hole has no spin, and there is no spin–orbit coupling. Such an energy holds a constant of the PAW file, so only its shift is given, from a reference in the same supercell. Our own code aligns each cell with the perfect one by its far atoms' core levels, and takes out the potential of a charged defect's images, as Kumagai and Oba's point charges (Phys. Rev. B 89, 195205) in the crystal's calculated static permittivity. The warm-ups start from neutral atoms' density, which in a charged cell draws a harmless warning from VASP's mixer (BRMIX).", "definitions": "A positive shift is to a higher binding energy. It's that between two peaks of one sample, with one Fermi level, in the limit of few defects. A defect that moves the Fermi level also moves all the peaks together, which isn't counted. A charged defect's own potential is counted, with no screening by free carriers or by a nearby defect of the other sign. The initial-state part is from the Kohn–Sham core level in the ground state, and the screening part is the rest, which is negative where the electrons screen the hole better than at the reference. The final state is the one that an SCF with a closed shell reached, and there are no satellites, widths or intensities. Few atoms lie beside a dilute defect, so a shift doesn't show that its peak could be seen. A small v is a vacancy.", "lab_check": "This method missed its lab check, whose mark was a mean miss of 25%. On 36 shifts of a host's atom with one or two known bonds changed, r²SCAN's mean miss was 0.63 eV, or 56% of the measured shifts' mean size (59% in HSE06 and 52% in PBEsol). Of the 34 that were measured at 0.3 eV or more, it gave 33 the right sign and 1 almost no shift, but it gave the smaller shift of Si–H in silicon the wrong sign. All are lines of O, C, Si, Ge or As, so no metal's line was checked, and none was measured at a lone defect in a bulk crystal. They are of the same bond at a surface, at an interface or in a film, where its strain, screening and charge differ. Our shift was too large in 13 of the 14 where our defect was charged (mostly O–H), and too small in 15 of the 22 where it was neutral. On 6 shifts between two forms of a guest, mostly in heavily doped or implanted samples, r²SCAN's mean miss was 2.55 eV (89%), with every sign right. Most of that miss is from two shifts in SiO₂ between forms of opposite charge, which it made about 2.5 times too large.", "known_error": "In our tests in r²SCAN, a cell about twice as large moved 35 shifts at 16 charged defects by a mean 0.02 eV (1.5% of their mean size) and at most 0.08, and 12 shifts at 6 neutral ones by a mean 0.04 eV (6%) and at most 0.15, at a deep defect in silicon. A cutoff of 600 eV with harder PAW files for the light elements moved 20 shifts by a mean 0.01 eV (0.7%). Like atoms' core levels in the perfect cells differ by up to 0.04 eV, and mostly by under 0.01, so a shift of under 0.1 eV means little. Searching 61 defects again, with three times the random moves, found a lower state at 7 of their 183 stable charges (4%).", "notes": ["A list of an atom's neighbours stops at twelve or fourteen, and may skip mere contacts, so more atoms can lie within its range of lengths.", "With one k-point, atoms that should be alike beside a deep defect in silicon can differ in their places and shifts, and the most shifted of them is the one given. This host has shown the same error.", "In our test on one pair of gas molecules, the frozen core of this PAW file for Mg made the Mg 2p shift 13% larger than all-electron ΔSCF's in PySCF."], "lines": [{"line": "Mg 2p", "atom": "Mg1", "which": "the defect's own Mg", "neighbours_in_r²SCAN": "11 C at 1.89 to 2.59 Å", "against": "the line of Mg_C(-2) in the same crystal", "shift_eV": {"r²SCAN": 2.18, "HSE06": 2.24, "PBEsol": 2.05}, "agreement_between_methods": "The three methods agree on the sign. They span 0.19 eV, or 9% of their mean size.", "parts_in_r²SCAN_eV": {"initial_state": 1.96, "screening": 0.22}, "alignment_and_images_included_in_r²SCAN_eV": 0.15, "reference_sites_in_r²SCAN": [{"neighbours": "14 C at 1.83 to 2.56 Å"}]}, {"line": "C 1s", "atom": "C2", "which": "part of the defect itself, on no site of C's own or sharing one", "neighbours_in_r²SCAN": "4 C at 1.33 to 1.52 Å", "against": "the line of C in the perfect crystal", "shift_eV": {"r²SCAN": -2.68, "HSE06": -2.79, "PBEsol": -2.64}, "agreement_between_methods": "The three methods agree on the sign. They span 0.15 eV, or 6% of their mean size.", "parts_in_r²SCAN_eV": {"initial_state": -2.87, "screening": 0.19}, "alignment_and_images_included_in_r²SCAN_eV": -1.07, "reference_sites_in_r²SCAN": [{"neighbours": "4 C at 1.54 Å"}]}, {"line": "C 1s", "atom": "C3", "which": "of the C at and around the defect, the one with the largest initial-state shift, which is bonded to the defect's own C", "neighbours_in_r²SCAN": "3 C at 1.33 to 1.39 Å", "against": "the line of C in the perfect crystal", "shift_eV": {"r²SCAN": -6.37, "HSE06": -6.61, "PBEsol": -6.14}, "agreement_between_methods": "The three methods agree on the sign. They span 0.47 eV, or 7% of their mean size.", "parts_in_r²SCAN_eV": {"initial_state": -6.08, "screening": -0.29}, "alignment_and_images_included_in_r²SCAN_eV": -1.06, "reference_sites_in_r²SCAN": [{"neighbours": "4 C at 1.54 Å"}]}], "structure_in_r²SCAN": {"shape": "One Mg lies 0.36 Å from a 4-fold site of C, with 11 C at 1.89 to 2.59 Å. One C lies 0.69 Å from a 4-fold site of C, with 4 C at 1.33 to 1.52 Å. Those two atoms are 3.40 Å apart. Of the host's other atoms, these have drawn apart: C–C from 1.54 to 2.24 Å and C–C from 1.54 to 2.23 Å.", "largest_force_eV_per_Å": 0.02, "triplet_above_the_closed_shell_at_this_structure_and_k_point_eV": 1.58, "nearest_and_most_shifted_atoms": {"columns": "atom, x, y and z (Å from the defect's middle), and initial-state shift (eV; C 1s and Mg 2p) from its own site in the perfect crystal, or for one of the defect's own atoms from its reference", "rows": ["Mg1 1.108 -1.108 0.655 +1.96", "C2 -1.108 1.108 -0.654 -2.87", "C3 -1.380 1.383 0.616 -6.08", "C4 -2.262 0.388 -1.183 -1.78", "C5 -0.388 2.262 -1.184 -1.78", "C6 -0.056 0.056 -0.350 -1.26", "C7 2.328 -0.300 1.858 -4.53", "C8 0.300 -2.328 1.858 -4.53", "C9 2.318 -2.318 -0.171 -4.32", "C10 -0.470 0.471 1.145 -1.82", "C11 -1.412 -0.517 -2.005 -1.16", "C12 0.516 1.412 -2.005 -1.17", "C13 -0.540 -1.291 -0.996 -0.72", "C14 1.291 0.540 -0.996 -0.72", "C15 -0.444 0.444 -2.821 -0.88", "C16 -2.304 2.304 1.038 -2.17", "C17 -0.488 -1.397 2.713 -1.94", "C18 1.398 0.488 2.713 -1.94"]}, "references": {"Mg_C(-2)": "One Mg lies on a 4-fold site of C, with 12 C at 1.83 to 2.56 Å."}, "primitive_cell_Å": ["0.0000 1.7799 -1.7799", "-1.7799 -1.7799 0.0000", "0.0000 1.7799 1.7799"], "supercell_matrix": [[-3, 0, 3], [-3, 0, -3], [-3, -6, -3]], "nearest_image_Å": 10.7}, "run_times": ["r²SCAN relaxation in VASP, with core levels and a triplet's single point, 2 runs (216 to 217 atoms): 443 to 578 s each on 16 vCPUs (AMD EPYC).", "r²SCAN relaxation of the perfect cell in VASP, with core levels and Bader charges (216 atoms): 156 s on 16 vCPUs (AMD EPYC).", "r²SCAN single point in VASP, and its Bader charges in critic2 (216 atoms): 141 s on 16 vCPUs (AMD EPYC).", "r²SCAN single points without a core hole and with each, in VASP, from a semilocal warm-up, 3 runs (216 to 217 atoms): 201 to 654 s each on 16 vCPUs (AMD EPYC, Intel Xeon).", "HSE06 single point without a core hole, in VASP, from a semilocal warm-up, 3 runs (216 to 217 atoms): 373 to 514 s each on 16 vCPUs (AMD EPYC).", "HSE06 single point with a core hole, in VASP, from a semilocal warm-up, 5 runs (216 to 217 atoms): 319 to 481 s each on 16 vCPUs (AMD EPYC, Intel Xeon).", "PBEsol single points without a core hole and with each, in VASP, from a semilocal warm-up, 3 runs (216 to 217 atoms): 91 to 209 s each on 16 vCPUs (AMD EPYC).", "PBEsol single point without a core hole, in VASP, from a semilocal warm-up (216 atoms): 80 s on 16 vCPUs (AMD EPYC)."]}